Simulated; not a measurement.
{"formula": "ScSe", "space_group": "Fm-3m", "property": "optical response and colour of a metal", "method": {"name": "r²SCAN", "program": "dft", "known_error": "In our tests on 21 metals, its reflectance near 633 nm missed the measured one by 4 percentage points in the median, but by 19 to 28 in copper, TiN and AuAl₂, and in an earlier test by 38 in VN."}, "notes": ["The spectrum is that of independent particles, without local fields or spin–orbit coupling. The free electrons' damping isn't calculated, but taken as 0.1 eV. The transitions between bands are smeared by 0.1 eV, and their lifetimes, which would smooth peaks and dips, are left out.", "A reflectance is a flat surface's at normal incidence, and the colour is that of its mirror reflection in daylight. They and ε are means over polarisations. The film is free-standing and has that mean ε, and the sunlight is AM1.5G. The sphere is far smaller than the wavelength, and a value for a range is a mean over photon energy. The dip is the lowest clear local minimum from 390 to 750 nm, and its place is only rough.", "The lowest plasmon is taken as the first energy at which ε₁ rises through zero with an ε₂ under 2, or under 5 if that zero is sharp. The strongest peak of energy loss can lie far higher.", "The remaining notes are on the crystal's structure and ground state.", "A real form can lie above another if it is made at high pressure or temperature. DFT can also misrank two forms, as r²SCAN puts rutile above anatase, and hcp Co above bcc."], "caution": "The crystal's structure or ground state is in some doubt; see the notes after the results.", "values": {"unscreened_plasma_energy_of_free_electrons_eV": 6.0, "lowest_plasmon_eV": 2.5, "interband_onset_eV": null, "width_of_clear_window_above_plasmon_eV": 0.0, "reflectance_percent": {"450 nm": 5, "550 nm": 46, "633 nm": 64, "650 nm": 67}, "permittivity_at_633_nm": {"ε1": -4.0, "ε2": 2.6}, "dip_in_reflectance": {"wavelength_nm": 460, "reflectance_percent": 4}, "interband_ε2": {"0.5 eV": 5.7, "0.75 eV": 2.5, "1 eV": 2.3, "1.25 eV": 2.1, "1.5 eV": 2.3, "2 eV": 2.0, "3 eV": 1.0, "5 eV": 8.1}, "plasmonic_quality_−ε1/ε2_at_633_nm": 1.5, "colour_CIELAB": {"L*": 73, "a*": 6, "b*": 70, "C*": 70}, "sunlight_absorbed_by_an_opaque_piece_percent": 36, "daylight_through_a_10_nm_film_percent": 80, "absorption_of_a_small_sphere_in_water_um2_per_um3": {"400 to 700 nm": 40, "700 to 1350 nm": 9.7}, "mean_interband_ε2_from_800_to_2500_nm": 2.6}, "structure": {"cell": {"a": 5.46}, "sites": [["Sc", "4a", 0, 0, 0], ["Se", "4b", 0.5, 0.5, 0.5]], "relaxed_in": "r²SCAN", "starting_structure": "a measured one from the Crystallography Open Database"}, "ground_state": {"method": "r²SCAN", "program": "dft", "energy_above_hull_meV_per_atom": 33, "magnetic_order": "none"}, "notes_on_the_results": {"notes": ["With the transitions between bands, the lowest plasmon lies at 2.50 eV, where the mean ε₁ rises through zero and ε₂, with the free electrons' part, is 1.3.", "Up to 8 eV, the mean ε₂ of the transitions between bands has a local peak of 8.9 at 5.4 eV. It is already over 1 at 0.3 eV, the lowest energy that is looked at, so no onset is given. But it falls under 1 higher up. Counting only energies below 5 eV, it stays there longest from 2.52 eV, and that stretch ends at 2.98 eV. It is over 1 at the plasmon, so no clear window, in which it would stay under 1, opens there.", "Between 0.5 and 5 eV, a small sphere of it in water absorbs with its most prominent peak at 2.08 eV, where its cross-section for each volume is 93 μm² per μm³ and ε is −3.0 + 2.3i. The sphere's plasmon needs ε₁ near −3.5 and a small ε₂.", "The remaining notes are on the crystal's structure and ground state.", "The crystal lies 33 meV per atom above another structure of this formula, one built by analogy with a form of ScTe, in space group P6_3/mmc."]}, "run_times": {"this_property": ["r²SCAN single point with independent-particle optics (2 atoms, 11×11×11 k-mesh, 18 empty bands): 18 s on 4 vCPUs (AMD EPYC)."]}}